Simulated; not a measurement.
{"formula": "BeSnN2", "space_group": "Pna2_1", "property": "shifts of the vibrations at Γ with pressure", "method": {"name": "harmonic modes at Γ, from force constants by perturbation theory in r²SCAN, in cells with 2% less and more volume, with the shape and atoms relaxed", "program": "The DFT code, with our own scripts for the modes and their slopes", "known_error": "In our tests on 14 insulators without moments, half of 62 measured slopes, all under 10 cm⁻¹ per GPa, were met within 0.4, and nine in ten within 1.1."}, "notes": ["A Grüneisen parameter is −d ln ν/d ln V, and a slope is that times the frequency over the bulk modulus, both at zero pressure and 0 K.", "In our tests, two codes' Grüneisen parameters differed by up to 0.15 for lines above 170 cm⁻¹, and mostly by up to 0.4 for those from 90 to 150, and none under 90 was compared. For a line near 90 cm⁻¹ that pressure softens fast, they were −5.9 and −4.4.", "Polar modes are taken at their transverse frequencies.", "The values leave out spin–orbit coupling.", "The remaining notes are on the crystal's structure and ground state.", "The gap in r²SCAN is typically 20 to 30% too narrow, by our tests."], "values": {"highest_mode_slope_cm-1_per_GPa": 5.4, "highest_mode_gruneisen_parameter": 1.22, "least_gruneisen_parameter_of_modes_from_50_cm-1": -0.2, "modes": [{"frequency_cm-1": 118, "symmetry": "A1", "allowed_in": "Raman and infrared", "gruneisen_parameter": -0.2, "slope_cm-1_per_GPa": -0.1, "kinetic_energy_and_motion": "Sn 92%"}, {"frequency_cm-1": 132, "symmetry": "A2", "allowed_in": "Raman", "gruneisen_parameter": 0.3, "slope_cm-1_per_GPa": 0.3, "kinetic_energy_and_motion": "Sn 94%"}, {"frequency_cm-1": 134, "symmetry": "B1", "allowed_in": "Raman and infrared", "gruneisen_parameter": -0.1, "slope_cm-1_per_GPa": -0.1, "kinetic_energy_and_motion": "Sn 86%"}, {"frequency_cm-1": 138, "symmetry": "A2", "allowed_in": "Raman", "gruneisen_parameter": -0.1, "slope_cm-1_per_GPa": -0.1, "kinetic_energy_and_motion": "Sn 88%"}, {"frequency_cm-1": 176, "symmetry": "A1", "allowed_in": "Raman and infrared", "gruneisen_parameter": 0.02, "slope_cm-1_per_GPa": 0.0, "kinetic_energy_and_motion": "Sn 92%"}, {"frequency_cm-1": 194, "symmetry": "B1", "allowed_in": "Raman and infrared", "gruneisen_parameter": 0.51, "slope_cm-1_per_GPa": 0.6, "kinetic_energy_and_motion": "Sn 90%"}, {"frequency_cm-1": 198, "symmetry": "B2", "allowed_in": "Raman and infrared", "gruneisen_parameter": 0.54, "slope_cm-1_per_GPa": 0.6, "kinetic_energy_and_motion": "Sn 93%"}, {"frequency_cm-1": 204, "symmetry": "B2", "allowed_in": "Raman and infrared", "gruneisen_parameter": 0.5, "slope_cm-1_per_GPa": 0.6, "kinetic_energy_and_motion": "Sn 93%"}, {"frequency_cm-1": 227, "symmetry": "A2", "allowed_in": "Raman", "gruneisen_parameter": 0.57, "slope_cm-1_per_GPa": 0.8, "kinetic_energy_and_motion": "Sn 92%"}, {"frequency_cm-1": 358, "symmetry": "B1", "allowed_in": "Raman and infrared", "gruneisen_parameter": 0.56, "slope_cm-1_per_GPa": 1.2, "kinetic_energy_and_motion": "N 54%, Be 27%, Sn 20%"}, {"frequency_cm-1": 361, "symmetry": "A1", "allowed_in": "Raman and infrared", "gruneisen_parameter": 0.64, "slope_cm-1_per_GPa": 1.4, "kinetic_energy_and_motion": "N 55%, Be 24%, Sn 21%"}, {"frequency_cm-1": 382, "symmetry": "A1", "allowed_in": "Raman and infrared", "gruneisen_parameter": 0.75, "slope_cm-1_per_GPa": 1.7, "kinetic_energy_and_motion": "N 74%, Be 23%"}, {"frequency_cm-1": 393, "symmetry": "B2", "allowed_in": "Raman and infrared", "gruneisen_parameter": 0.53, "slope_cm-1_per_GPa": 1.2, "kinetic_energy_and_motion": "N 60%, Sn 22%, Be 18%"}, {"frequency_cm-1": 403, "symmetry": "A2", "allowed_in": "Raman", "gruneisen_parameter": 0.93, "slope_cm-1_per_GPa": 2.2, "kinetic_energy_and_motion": "N 66%, Be 32%"}, {"frequency_cm-1": 432, "symmetry": "A2", "allowed_in": "Raman", "gruneisen_parameter": 0.82, "slope_cm-1_per_GPa": 2.1, "kinetic_energy_and_motion": "N 71%, Be 23%"}, {"frequency_cm-1": 446, "symmetry": "B1", "allowed_in": "Raman and infrared", "gruneisen_parameter": 0.89, "slope_cm-1_per_GPa": 2.3, "kinetic_energy_and_motion": "N 68%, Be 25%"}, {"frequency_cm-1": 493, "symmetry": "B2", "allowed_in": "Raman and infrared", "gruneisen_parameter": 2.32, "slope_cm-1_per_GPa": 6.8, "kinetic_energy_and_motion": "Be 71%, N 27%; stretches Be–N"}, {"frequency_cm-1": 534, "symmetry": "B1", "allowed_in": "Raman and infrared", "gruneisen_parameter": 2.69, "slope_cm-1_per_GPa": 8.5, "kinetic_energy_and_motion": "Be 51%, N 47%; stretches Be–N"}, {"frequency_cm-1": 535, "symmetry": "A1", "allowed_in": "Raman and infrared", "gruneisen_parameter": 2.72, "slope_cm-1_per_GPa": 8.6, "kinetic_energy_and_motion": "Be 74%, N 26%; stretches Be–N"}, {"frequency_cm-1": 545, "symmetry": "A2", "allowed_in": "Raman", "gruneisen_parameter": 1.9, "slope_cm-1_per_GPa": 6.1, "kinetic_energy_and_motion": "N 81%, Be 16%; stretches Be–N"}, {"frequency_cm-1": 545, "symmetry": "B2", "allowed_in": "Raman and infrared", "gruneisen_parameter": 1.43, "slope_cm-1_per_GPa": 4.6, "kinetic_energy_and_motion": "N 85%"}, {"frequency_cm-1": 556, "symmetry": "B1", "allowed_in": "Raman and infrared", "gruneisen_parameter": 1.3, "slope_cm-1_per_GPa": 4.3, "kinetic_energy_and_motion": "N 65%, Be 26%"}, {"frequency_cm-1": 560, "symmetry": "A1", "allowed_in": "Raman and infrared", "gruneisen_parameter": 0.92, "slope_cm-1_per_GPa": 3.0, "kinetic_energy_and_motion": "N 88%"}, {"frequency_cm-1": 569, "symmetry": "A2", "allowed_in": "Raman", "gruneisen_parameter": 1.1, "slope_cm-1_per_GPa": 3.7, "kinetic_energy_and_motion": "Be 51%, N 47%"}, {"frequency_cm-1": 579, "symmetry": "B1", "allowed_in": "Raman and infrared", "gruneisen_parameter": 1.24, "slope_cm-1_per_GPa": 4.2, "kinetic_energy_and_motion": "N 80%"}, {"frequency_cm-1": 586, "symmetry": "B2", "allowed_in": "Raman and infrared", "gruneisen_parameter": 1.58, "slope_cm-1_per_GPa": 5.5, "kinetic_energy_and_motion": "Be 74%, N 26%; stretches Be–N"}, {"frequency_cm-1": 590, "symmetry": "A1", "allowed_in": "Raman and infrared", "gruneisen_parameter": 1.21, "slope_cm-1_per_GPa": 4.2, "kinetic_energy_and_motion": "N 74%, Be 25%"}, {"frequency_cm-1": 600, "symmetry": "A2", "allowed_in": "Raman", "gruneisen_parameter": 1.38, "slope_cm-1_per_GPa": 4.9, "kinetic_energy_and_motion": "N 74%, Be 21%"}, {"frequency_cm-1": 606, "symmetry": "A2", "allowed_in": "Raman", "gruneisen_parameter": 1.41, "slope_cm-1_per_GPa": 5.0, "kinetic_energy_and_motion": "N 56%, Be 42%; stretches Be–N"}, {"frequency_cm-1": 611, "symmetry": "A1", "allowed_in": "Raman and infrared", "gruneisen_parameter": 1.63, "slope_cm-1_per_GPa": 5.9, "kinetic_energy_and_motion": "Be 64%, N 35%; stretches Be–N"}, {"frequency_cm-1": 612, "symmetry": "B2", "allowed_in": "Raman and infrared", "gruneisen_parameter": 1.1, "slope_cm-1_per_GPa": 4.0, "kinetic_energy_and_motion": "N 84%"}, {"frequency_cm-1": 623, "symmetry": "B1", "allowed_in": "Raman and infrared", "gruneisen_parameter": 2.03, "slope_cm-1_per_GPa": 7.5, "kinetic_energy_and_motion": "Be 58%, N 41%; stretches Be–N"}, {"frequency_cm-1": 627, "symmetry": "A1", "allowed_in": "Raman and infrared", "gruneisen_parameter": 1.4, "slope_cm-1_per_GPa": 5.2, "kinetic_energy_and_motion": "N 84%"}, {"frequency_cm-1": 627, "symmetry": "B2", "allowed_in": "Raman and infrared", "gruneisen_parameter": 1.4, "slope_cm-1_per_GPa": 5.2, "kinetic_energy_and_motion": "N 80%, Be 18%"}, {"frequency_cm-1": 641, "symmetry": "B2", "allowed_in": "Raman and infrared", "gruneisen_parameter": 1.3, "slope_cm-1_per_GPa": 4.9, "kinetic_energy_and_motion": "N 93%"}, {"frequency_cm-1": 648, "symmetry": "A2", "allowed_in": "Raman", "gruneisen_parameter": 2.17, "slope_cm-1_per_GPa": 8.3, "kinetic_energy_and_motion": "Be 69%, N 31%; stretches Be–N"}, {"frequency_cm-1": 649, "symmetry": "A1", "allowed_in": "Raman and infrared", "gruneisen_parameter": 0.93, "slope_cm-1_per_GPa": 3.6, "kinetic_energy_and_motion": "N 82%, Be 15%"}, {"frequency_cm-1": 660, "symmetry": "A1", "allowed_in": "Raman and infrared", "gruneisen_parameter": 1.74, "slope_cm-1_per_GPa": 6.8, "kinetic_energy_and_motion": "N 49%, Be 49%; stretches Be–N"}, {"frequency_cm-1": 672, "symmetry": "B1", "allowed_in": "Raman and infrared", "gruneisen_parameter": 1.07, "slope_cm-1_per_GPa": 4.2, "kinetic_energy_and_motion": "N 86%"}, {"frequency_cm-1": 681, "symmetry": "A2", "allowed_in": "Raman", "gruneisen_parameter": 1.06, "slope_cm-1_per_GPa": 4.2, "kinetic_energy_and_motion": "N 87%"}, {"frequency_cm-1": 686, "symmetry": "B1", "allowed_in": "Raman and infrared", "gruneisen_parameter": 0.79, "slope_cm-1_per_GPa": 3.2, "kinetic_energy_and_motion": "N 76%, Be 23%"}, {"frequency_cm-1": 690, "symmetry": "B2", "allowed_in": "Raman and infrared", "gruneisen_parameter": 1.39, "slope_cm-1_per_GPa": 5.6, "kinetic_energy_and_motion": "Be 59%, N 41%; stretches Be–N"}, {"frequency_cm-1": 713, "symmetry": "A2", "allowed_in": "Raman", "gruneisen_parameter": 1.05, "slope_cm-1_per_GPa": 4.4, "kinetic_energy_and_motion": "N 66%, Be 32%"}, {"frequency_cm-1": 727, "symmetry": "B2", "allowed_in": "Raman and infrared", "gruneisen_parameter": 0.96, "slope_cm-1_per_GPa": 4.1, "kinetic_energy_and_motion": "N 75%, Be 24%"}, {"frequency_cm-1": 747, "symmetry": "B1", "allowed_in": "Raman and infrared", "gruneisen_parameter": 1.22, "slope_cm-1_per_GPa": 5.4, "kinetic_energy_and_motion": "Be 51%, N 48%; stretches Be–N"}], "bulk_modulus_GPa": 169, "percent_change_of_axes_for_1_percent_of_volume": {"a": 0.34, "b": 0.35, "c": 0.31}}, "structure": {"cell": {"a": 5.502, "b": 6.236, "c": 5.101}, "sites": [["Be", "4a", 0.0747, 0.1244, 0], ["Sn", "4a", 0.1036, 0.6223, 0.0032], ["N", "4a", 0.0527, 0.1014, 0.6532], ["N", "4a", 0.1032, 0.6472, 0.5959]], "relaxed_in": "r²SCAN", "starting_structure": "a guess, made by putting other elements into another crystal's structure, and relaxing or resizing it with learned potentials"}, "ground_state": {"method": "r²SCAN", "program": "dft", "energy_above_hull_meV_per_atom": 57, "magnetic_order": "none"}, "notes_on_the_results": {"notes": ["A separate calculation of its harmonic spectrum, by frozen waves, found no imaginary mode at its own wavevectors."]}, "run_times": {"this_property": ["r²SCAN relaxation in a fixed cell, 6 runs (16 atoms, 240 k-points): from 9 s (1 step) to 19 s (4 steps) on 16 vCPUs (AMD EPYC), summing to 87 s.", "r²SCAN DFPT Γ-point phonons with their ground state, 3 runs (16 atoms, 96 k-points): 57 to 65 s each on 16 vCPUs (Intel Xeon), summing to 3.1 min.", "Together these used 73 vCPU-minutes."]}}